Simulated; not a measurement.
{"material": "Fm-3m Co(100) on Fm-3m Pd(100)", "family": "joints between two conductors", "design": {"substrate": "Pd", "film": "Co Fm-3m", "fit": 1}, "method": "One abrupt interface between two stoichiometric slabs in vacuum, at 0 K, with the film strained to the substrate. Indices are on the axes of each space group's standard setting. Each crystal was relaxed beforehand in r²SCAN+rVV10 in VASP. The learned potential PET-MAD ranked its faces and endings, and with D3 chose the arrangement, and but for magnetic metals and some other magnets set the film's thinning and inner displacements and each slab's far face, which DFT holds as they are. r²SCAN+rVV10 in our DFT code (PAW, 480 eV, dipole correction) relaxed up to 6 Å on each side of the interface, and the same atoms of each slab alone, for up to three pairs of endings. The values are those of the pair with the highest work of separation less the cost of its two cuts, which is the potential's less what the bare slabs gain in DFT.", "check_against_measurements": {"summary": "The works were compared with published values for 30 pairs. The 6 pairs of solid elements, whose values rest on estimated surface energies, were 0.27 J/m² off (root mean square), but the 24 of a metal on a carbide, nitride or boride, mostly measured as liquid drops and then raised by 28% (the median by which the solid metals' calculated surface energies exceed their liquids' measured surface tensions), were 1.3 J/m² too high on average, and their differences hardly beat predicting none (1.15 against 1.26 J/m²). The work functions of 41 faces, nearly all of elements, were 0.31 eV off, and 0.11 eV too low on average. Works between other compounds, and the distance, are unchecked. About a fifth of the library was added after this comparison: most of its magnets, ordered alloys and semimetals, every crystal of over 24 atoms, and those with Pr, Nd or a noble gas.", "properties": {"work of separation": {"bar": "missed, with an error in a change of 1.18 J/m², against a bar of 0.45 and 1.44 for predicting no change", "least_change_taken_as_resolved": "1.45 J/m²"}, "contact potential": {"bar": "missed, with an error in a change of 0.41 eV, against a bar of 0.30 and 0.82 for predicting no change", "least_change_taken_as_resolved": "0.45 eV"}}}, "warnings": ["Nothing tests how far the two crystals would react in time, or whether this interface could be grown. Other faces, endings or oxygen contents can give very different values."], "substrate": {"formula": "Pd", "space_group": "Fm-3m", "lattice_lengths_A": [3.897, 3.897, 3.897], "face": "(100)", "cells_in_the_ending": 1, "outer_planes_before_relaxing": "Pd, Pd at 1.9 Å", "bare_work_function_eV": 5.17}, "film": {"formula": "Co", "space_group": "Fm-3m", "lattice_lengths_A": [3.502, 3.502, 3.502], "face": "(100)", "cells_in_the_ending": 1, "outer_planes_before_relaxing": "Co, Co at 1.8 Å", "note": "The lattice lengths are the unstrained crystal's, and the bare levels the strained film's.", "bare_work_function_eV": 4.48}, "fit": "5 cells of Co(100) on 4 of Pd(100), with [031] along [011], in 30.4 Å² and 59 atoms; the film is strained by −0.5% and −0.5% in the plane and +0.5% along its normal", "values": {"work_of_separation_J_per_m2": 4.32, "shortest_distance_across_A": 2.45, "contact_potential_eV": -0.69}, "standard_errors": {}, "definitions": {"work_of_separation_J_per_m2": "The energy to part the interface into two relaxed slabs, with the film still strained.", "shortest_distance_across_A": "The shortest distance between an atom of the substrate and one of the film.", "contact_potential_eV": "The film's work function less the substrate's, on the bare faces that join."}, "search": ["the learned potential PET-MAD, with D3's dispersion, relaxed 32 placings, and has a work of separation of 4.32 J/m² for this one", "the potential has no spin, and was given Ni in place of Co", "in the search, ferromagnetic Co kept its bulk's structure throughout"], "other_endings": [], "bonding": "shortest distance across 2.45 Å (Co–Pd, the film's atom first); contacts within 1.17 times their covalent radii and 0.7 Å of both atoms' shortest: Co–Pd 52.7 per nm² at 2.45–2.91 Å", "structure": {"cell_A": [[5.512, 0.0, 0.0], [0.0, 5.512, 0.0], [0.0, 0.0, 35.84]], "symbols": "Pd Pd Pd Pd Pd Pd Pd Pd Pd Pd Pd Pd Pd Pd Pd Pd Pd Pd Pd Pd Pd Pd Pd Pd Co Co Co Co Co Co Co Co Co Co Co Co Co Co Co Co Co Co Co Co Co Co Co Co Co Co Co Co Co Co Co Co Co Co Co", "substrate_atoms": 24, "positions_from_the_learned_potential_A": [[1.38, 1.38, 6.76], [0.0, 0.0, 8.68], [1.38, 1.38, 10.61], [5.51, 0.01, 12.54], [1.38, 1.38, 14.61], [5.11, 0.3, 16.54], [1.38, 4.13, 6.76], [0.0, 2.76, 8.68], [1.38, 4.13, 10.61], [0.01, 2.76, 12.54], [1.37, 4.13, 14.39], [0.31, 3.14, 16.54], [4.14, 1.38, 6.76], [2.76, 0.0, 8.68], [4.14, 1.38, 10.61], [2.75, 5.51, 12.54], [4.13, 1.37, 14.39], [2.44, 5.11, 16.54], [4.14, 4.13, 6.76], [2.76, 2.76, 8.68], [4.14, 4.13, 10.61], [2.76, 2.74, 12.54], [4.13, 4.13, 14.55], [3.15, 2.44, 16.54], [3.03, 0.82, 29.08], [2.48, 4.68, 27.32], [3.03, 0.82, 25.56], [2.48, 4.68, 23.8], [3.03, 0.82, 22.04], [2.48, 4.68, 20.28], [3.03, 0.82, 18.52], [4.13, 4.13, 29.08], [3.58, 2.47, 27.32], [4.13, 4.13, 25.56], [3.58, 2.47, 23.8], [4.13, 4.13, 22.04], [3.58, 2.47, 20.28], [4.13, 4.13, 18.52], [0.83, 5.23, 29.08], [0.28, 3.58, 27.32], [0.83, 5.23, 25.56], [0.28, 3.58, 23.8], [0.83, 5.23, 22.04], [0.28, 3.58, 20.28], [0.83, 5.23, 18.52], [1.93, 3.02, 29.08], [1.38, 1.37, 27.32], [1.93, 3.02, 25.56], [1.38, 1.37, 23.8], [1.93, 3.02, 22.04], [1.38, 1.37, 20.28], [1.93, 3.02, 18.52], [5.24, 1.92, 29.08], [4.68, 0.27, 27.32], [5.24, 1.92, 25.56], [4.68, 0.27, 23.8], [5.24, 1.92, 22.04], [4.68, 0.27, 20.28], [5.24, 1.92, 18.52]], "relaxed_positions_A": [[1.38, 1.38, 6.76], [0.0, 0.0, 8.68], [1.38, 1.38, 10.61], [5.52, 0.0, 12.55], [1.38, 1.38, 14.64], [5.11, 0.33, 16.6], [1.38, 4.13, 6.76], [0.0, 2.76, 8.68], [1.38, 4.13, 10.61], [0.0, 2.75, 12.55], [1.38, 4.13, 14.4], [0.33, 3.15, 16.6], [4.14, 1.38, 6.76], [2.76, 0.0, 8.68], [4.14, 1.38, 10.61], [2.75, 5.52, 12.55], [4.14, 1.38, 14.4], [2.42, 5.1, 16.6], [4.14, 4.13, 6.76], [2.76, 2.76, 8.68], [4.14, 4.13, 10.61], [2.75, 2.75, 12.55], [4.13, 4.13, 14.57], [3.16, 2.42, 16.6], [3.03, 0.82, 29.08], [2.48, 4.68, 27.32], [3.03, 0.82, 25.56], [2.48, 4.68, 23.8], [3.03, 0.83, 22.05], [2.5, 4.67, 20.29], [3.07, 0.84, 18.61], [4.13, 4.13, 29.08], [3.58, 2.47, 27.32], [4.13, 4.13, 25.56], [3.58, 2.47, 23.8], [4.13, 4.13, 22.06], [3.59, 2.49, 20.29], [4.13, 4.13, 18.42], [0.83, 5.23, 29.08], [0.27, 3.57, 27.32], [0.83, 5.23, 25.56], [0.27, 3.57, 23.8], [0.83, 5.23, 22.05], [0.25, 3.58, 20.29], [0.84, 5.19, 18.61], [1.93, 3.02, 29.08], [1.38, 1.37, 27.32], [1.93, 3.02, 25.56], [1.38, 1.37, 23.8], [1.92, 3.02, 22.05], [1.38, 1.37, 20.28], [1.91, 3.06, 18.61], [5.23, 1.92, 29.08], [4.68, 0.27, 27.32], [5.23, 1.92, 25.56], [4.68, 0.27, 23.8], [5.24, 1.92, 22.05], [4.68, 0.25, 20.29], [5.2, 1.9, 18.61]], "largest_force_eV_per_A": 0.05}, "run_times": ["structure search with the learned potential PET-MAD and D3 (59 atoms): 109 s on 16 vCPUs (AMD EPYC).", "r²SCAN+rVV10 relaxation of a slab in our DFT code, 3 runs (24 to 59 atoms): 15 to 1,024 s each on 16 vCPUs (AMD EPYC).", "r²SCAN+rVV10 single point of a slab in our DFT code, 3 runs (24 to 59 atoms): 20 to 434 s each on 16 vCPUs (AMD EPYC)."]}